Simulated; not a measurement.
{"title": "The binding of Mn–C pairs in Cu", "host": {"structure": "face-centred cubic", "space_group": "Fm-3m (225)", "sites_in_the_supercell": 108, "its_shortest_side_Å": 10.7}, "method": "Plane-wave PAW DFT in VASP 6.6.1, at 0 K and with no zero-point energy, in one periodic supercell of the ideal crystal. The learned potential PET-MAD proposed starts, and r²SCAN relaxed them. PBEsol and RPBE are single points on those structures, scaled to each one's own volume, and might themselves prefer others. All three share r²SCAN's corrections for a denser k-mesh and for elastic images. Relaxations were at a fixed lattice, at 420 eV on a 2×2×2 shifted mesh. The pairs' began shaken, and any symmetry that they nearly ended with was then made exact. The guests' values are from final single points at 500 eV, on a 4×4×4 shifted mesh, with Gaussian smearing of 0.2 eV extrapolated to none. The denser mesh is 6×6×6 shifted, with r²SCAN's density held, so VASP warns of its stress and forces, which aren't used. The potential relaxed 33 placings of the pair, and r²SCAN 3 of those: the nearest few, and the potential's lowest. So a lower form, or a bound one further apart, can have been missed. Sites are compared without the correction for images, with a replaced atom going to the bulk. Alone, Mn was relaxed with spin. The pairs were relaxed with spin, from one set of starting moments. A run with spin began with a few cycles of PBEsol+U, which aren't meant to converge, so that its moments started full. No value has a U.", "definitions": "A binding energy is the total energy of the two lone guests' cells, less that of the pair's cell and the perfect one, so it's positive where they attract. It's corrected for each cell's elastic energy with its periodic images, by point dipoles in an anisotropic continuum, from r²SCAN's stresses and stiffness in all three methods. Each guest is on the site that r²SCAN found lowest for it alone, of those listed as tried, and may shift in a pair. Only the lowest place of each sort is given, and another, such as a second kind of void, can lie within 0.03 eV. The host lacks only the atoms that the guests replace. No further vacancy, antisite or third guest takes part, and nothing precipitates, though any of those may lie far lower. Spins are collinear, with no spin–orbit coupling. A relaxation volume is that by which the free crystal would swell, and a moment is that in the atom's own sphere. A guest's neighbours are the host's atoms up to 0.35 Å beyond its nearest. A lone guest's offset of under 0.1 Å from its site may only be left from a shaken start.", "lab_check": "Pairs of a substitutional and an interstitial guest missed our mark against measurements. For O with Ti, V and Ta in Nb, r²SCAN binds too weakly by 0.19, 0.14 and 0.24 eV (27, 25 and 80%), so its mean error is 37% of their mean binding, where the mark was 30%. The signs and the order are right. Those measurements (Lauf and Altstetter, Acta Metall. 27, 1979) rest on a model of trapping in alloys of a few per cent. No other host, and no interstitial but O, was checked.", "known_errors": "The cell's size is probably the largest error. Going from 108 to 256 atoms moved r²SCAN's binding energy of the closest pair by 0.004 eV (2%) for Al–Al in Cu and 0.005 (10%) for Cu–Cu in Al, but by 0.08 (48%) for Ti–O in Al, whose greatest fell by 0.06 (60%). So one of under about 0.1 eV may be the cell's, even where the methods agree. Relaxing at the coarser settings can leave 0.02 eV, which is 20% of a weak binding of 0.1 eV. In five cases, denser meshes moved r²SCAN's by up to 0.024 eV (at most 14% of a case's largest), and the other two methods', with the shared correction, by up to 0.04 (at most 42%). In two, a higher cutoff with harder datasets moved them by up to 0.008 eV (5%). Those tests moved a lone guest's relaxation volume by up to 1.3 Å³ (20%). A harder search with the same potential, from another seed, found no lower pair in 6 of 6 cases. All these tests were in Al or Cu, but for one of the self-consistent mesh in Mo. Halving the smearing moves a binding energy by 0.005 eV on average (5% of a weak one), and by up to 0.025. No second code has repeated these values.", "host's_volume_per_atom_Å³": {"r²SCAN": 11.39, "PBEsol": 11.31, "RPBE": 12.41}, "lone_guests_in_r²SCAN": {"Mn": {"site": "in place of Cu", "neighbours_Å": "12 Cu at 2.56", "off_its_site_Å": 0.0, "Bader_charge": 0.72, "moment_μB": 3.93, "relaxation_volume_Å³": 3.6, "principal_elastic_dipoles_eV": [3.7, 3.7, 3.7]}, "C": {"site": "between the sites", "other_sites_tried_eV_above_it": {"off-centre in a vacancy of Cu": 0.98}, "neighbours_Å": "6 Cu at 1.91", "Bader_charge": -0.93, "relaxation_volume_Å³": 9.6, "principal_elastic_dipoles_eV": [9.8, 9.8, 9.8]}}, "pairs": [{"distance_Å": 1.86, "binding_energy_eV": {"r²SCAN": 0.386, "PBEsol": 0.713, "RPBE": 0.55}, "of_which_the_corrections_eV": {"for_images": 0.008, "to_the_densest_mesh": -0.024}, "r²SCAN": {"shared_neighbours": 4, "change_in_relaxation_volume_Å³": -1.4, "host's_largest_move_Å": 0.14, "Mn": {"neighbours_Å": "4 Cu at 2.51, 4 Cu at 2.58, 4 Cu at 2.71", "off_its_site_Å": 0.1, "Bader_charge": 0.76, "moment_μB": 3.33}, "C": {"neighbours_Å": "5 Cu at 1.92", "Bader_charge": -1.03, "moment_μB": -0.15}}}, {"distance_Å": 3.08, "binding_energy_eV": {"r²SCAN": 0.039, "PBEsol": 0.03, "RPBE": 0.031}, "of_which_the_corrections_eV": {"for_images": 0.014, "to_the_densest_mesh": 0.001}, "r²SCAN": {"shared_neighbours": 3, "change_in_relaxation_volume_Å³": -0.1, "host's_largest_move_Å": 0.15, "Mn": {"neighbours_Å": "3 Cu at 2.55, 6 Cu at 2.58, 3 Cu at 2.60", "off_its_site_Å": 0.02, "Bader_charge": 0.74, "moment_μB": 3.96}, "C": {"neighbours_Å": "3 Cu at 1.91, 3 Cu at 1.92", "Bader_charge": -0.94, "moment_μB": 0.0}}}, {"distance_Å": 4.05, "binding_energy_eV": {"r²SCAN": -0.001, "PBEsol": 0.009, "RPBE": 0.013}, "of_which_the_corrections_eV": {"for_images": 0.013, "to_the_densest_mesh": 0.001}, "r²SCAN": {"shared_neighbours": 1, "change_in_relaxation_volume_Å³": 0.0, "host's_largest_move_Å": 0.14, "Mn": {"neighbours_Å": "1 Cu at 2.53, 1 Cu at 2.54, 4 Cu at 2.55, 2 Cu at 2.56, 2 Cu at 2.57, 2 Cu at 2.58", "off_its_site_Å": 0.03, "Bader_charge": 0.72, "moment_μB": 3.92}, "C": {"neighbours_Å": "1 Cu at 1.90, 5 Cu at 1.91", "Bader_charge": -0.94, "moment_μB": 0.0}}}], "greatest_binding_energy_of_these_eV": {"r²SCAN": 0.386, "PBEsol": 0.713, "RPBE": 0.55}, "the_methods'_agreement": {"the_closest_form": "attracts in r²SCAN, PBEsol and RPBE", "each_method's_lowest_form": "attracts in r²SCAN, PBEsol and RPBE", "methods_that_prefer_another_form_than_r²SCAN's_by_over_0.02_eV": "none"}, "pairing_constant": {"about": "The number of pairs over the product of the lone guests' numbers, all three counted per host atom, in a dilute solution at equilibrium. It's summed over the listed forms that bind, each by its number of orientations, and has no vibrational or magnetic entropy, so it's good only to an order of magnitude at best. It's less sure where a lone guest rattles on its site, as F does in Cu, whose 24 orientations could as well count as one. The guests may not move fast enough to reach it.", "log10_at_100_°C": {"r²SCAN": 6.0, "PBEsol": 10.4, "RPBE": 8.2}, "log10_at_400_°C": {"r²SCAN": 3.7, "PBEsol": 6.1, "RPBE": 4.9}}, "atoms_near_r²SCAN's_lowest_pair_Å": "Mn 0.00 0.00 0.00; C 0.00 0.00 1.86; Cu 0.00 0.00 3.78; Cu 1.92 0.00 1.91; Cu -1.92 0.00 1.91; Cu 0.00 1.92 1.91; Cu 0.00 -1.92 1.91; Cu 1.83 0.00 -1.72; Cu -1.83 0.00 -1.72; Cu 0.00 1.83 -1.72; Cu 0.00 -1.83 -1.72; Cu 1.82 1.82 0.08; Cu -1.82 1.82 0.08; Cu 1.82 -1.82 0.08; Cu -1.82 -1.82 0.08; Cu 1.81 1.81 3.70; Cu -1.81 1.81 3.70; Cu 1.81 -1.81 3.70; Cu -1.81 -1.81 3.70", "run_times": ["a reference's energy against its size, by r²SCAN in VASP (1 atoms): 138 s on 32 vCPUs (AMD EPYC).", "a reference's energy against its size, by PBEsol in VASP (1 atoms): 50 s on 32 vCPUs (AMD EPYC).", "a reference's energy against its size, by RPBE in VASP (1 atoms): 55 s on 32 vCPUs (AMD EPYC).", "a relaxation by r²SCAN at the quick settings, in VASP, 9 runs (108 to 109 atoms): 539 to 4,801 s each on 32 vCPUs (AMD EPYC, Intel Xeon).", "the strained host, for its stiffness, by r²SCAN in VASP, 6 runs (1 atoms): 391 to 592 s each on 32 vCPUs (AMD EPYC).", "tests of the perfect cell for a distortion and a moment, by r²SCAN in VASP (108 atoms): 4,659 s on 32 vCPUs (AMD EPYC).", "a single point by r²SCAN at the final settings, and on a denser mesh with its density held, in VASP, 7 runs (108 to 109 atoms): 1,331 to 15,660 s each on 32 vCPUs (AMD EPYC, Intel Xeon).", "a search with the learned potential PET-MAD, 6 runs: 42 to 161 s each on 8 vCPUs (AMD EPYC, Intel Xeon).", "a single point by PBEsol at the final settings, in VASP, 6 runs (108 to 109 atoms): 366 to 6,411 s each on 32 vCPUs (AMD EPYC, Intel Xeon).", "a single point by RPBE at the final settings, in VASP, 6 runs (108 to 109 atoms): 449 to 6,493 s each on 32 vCPUs (AMD EPYC, Intel Xeon)."]}